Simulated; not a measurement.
{"step": "BBB* → B2* + B*", "face": "C54-TiSi₂(111)", "about": "Part of a survey of atoms and small clusters of C, B, Si and P, some with N or O, which a precursor or co-reactant might leave in the thermal atomic layer deposition of TiSi2 on itself. The slab was cut from the crystal at rev-vdW-DF2's lattice (a = 4.805, b = 8.267, c = 8.541 Å), and is 6.9 Å thick, with its lowest 42% of atoms held and Si outermost. In rev-vdW-DF2 it had the lowest surface energy of 26 endings of 9 low-index faces that aren't polar, each in its smallest cell, at chemical potentials midway between those of the film's equilibria with its two neighbouring solids. In rev-vdW-DF2's tests of this slab with Cl, CO and an adatom, a finer k-mesh than the energies' moved an energy of adsorption by up to 0.01 eV (1.1%), a wider cell (where the site was the same) by 0.006 eV (0.5%), and more held layers by 0.04 eV (3.5%), where the percentages are of those energies' mean size. The film is taken to be this form of the crystal, though it may grow in another, or be amorphous.", "method": "Plane-wave PAW DFT in our DFT code. rev-vdW-DF2 made the structures and vibrations, from starts that learned potentials proposed, and r²SCAN+rVV10, optB88-vdW and RPBE are single points on those structures. optB88-vdW is close kin to rev-vdW-DF2, so their agreement shows little, and RPBE has no dispersion, so it binds large fragments too weakly. A star marks what is adsorbed. Each fragment is alone in its cell on a clean face, where a film that grows is crowded and rough. Energies are electronic, with no zero-point energy unless they say so. The slab is Ti24Si48, with its lowest 30 atoms held, in a cell of 1.36 nm² by 22.5 Å, with a dipole correction. Its k-mesh is 2×2 shifted for structures and 3×3 for energies, which are extrapolated from a Gaussian smearing of 0.2 eV. Each energy had a search for lower electronic states. rev-vdW-DF2's also tested for a magnet, and the other methods have spin only where it found one. Wavenumbers are with the slab held still, so by the reduced mass the stretch of a bond to one of its atoms is too low, by up to about half where that atom is much the lighter. Reactants and products are each at their lowest found, and apart, from runs that aren't among those timed here. Atoms count as bonded within 1.22 times the sum of their covalent radii plus 0.1 Å, and hollows of different stacking aren't told apart.", "search": "The learned potential PET-MAD began 18 scans and 40 guesses with the bonds half made, and refined the lowest, which it also tried at 24 other places. Another learned potential climbed from 32 copies of the lowest tops. DFT tried 1 of the lowest paths, and a lower one may exist. Moves between sites and conformers are taken to be faster than the step. One calculator jumped between all these structures, which is the likely cause of any warning on its trajectory's energy.", "known_errors": ["Against 15 barriers of small molecules on Ru, Rh, Ir and NiAl, derived from measurements (three are those of functionals that match molecular beams, one of them RPBE), the mean absolute error was 0.41 eV (46% of the mean size) in rev-vdW-DF2, 0.50 (55%) in r²SCAN+rVV10, 0.35 (39%) in optB88-vdW and 0.16 (18%) in RPBE. On average rev-vdW-DF2 put the 7 from the gas 0.56 eV (77%) too low, the 5 splittings on the surface 0.29 eV (31%) too low and the 3 recombinations 0.28 eV (22%) too high. In rev-vdW-DF2, 29 differences between them of over 0.2 eV (0.87 on average) were 58% off, and 86% had the right sign. So rev-vdW-DF2 missed our pass mark (0.2 eV and 25%, with differences under 50% off and 85% right in sign). RPBE met it. Trends between faces are barely tested. No measured case had a halogen, a precursor or a large ligand, or was on Mo or a silicide.", "No measured case had B, Si, P, a bare cluster or a C–C scission, and the error in an energy of formation grows with each atom.", "A random 162 steps were searched again on PET-MAD alone, about three times as hard and from another seed. In rev-vdW-DF2 its top was over 0.1 eV lower (about 14% of a typical barrier) in 24, and that much higher in 11. Only 10 of the lower ones were converged saddles that lead to the products, and those were at most 0.5 eV lower.", "As a test of the program alone, VASP made r²SCAN+rVV10 single points on the same structures for 1099 steps of smaller fragments without spin. Its barriers differed from our DFT code's by a mean 0.004 eV (0.6% of their mean size), and by at most 0.03."], "outcome": "On the lowest proposed path DFT couldn't converge this step's saddle, so the barrier is only an estimate, which may be too high or too low. The top is no stationary point: DFT relaxed it with its reacting coordinates held where PET-MAD's path was highest, and with springs on any other bond within the adsorbate that was about to part. ", "reaction_energy_eV": {"rev-vdW-DF2": -0.21, "r²SCAN+rVV10": -0.23, "optB88-vdW": -0.28, "RPBE": -0.24, "range": "0.07 eV, 29% of their mean size (0.07 eV without RPBE)", "signs": "agree"}, "in_rev-vdW-DF2": {"apart": {"BBB*": "B to 3 Si and 2 Ti; B to 1 Si and 2 Ti; B to 3 Si and 3 Ti", "B*": "B to 3 Si and 2 Ti", "B2*": "B to 2 Si and 2 Ti (×2)"}, "at_the_top": {"bonds_to_the_slab_Å": {"B1–Si(s)": [1.97, 2.01, 2.09], "B1–Ti(s)": [2.33, 2.38, 2.67], "B2–Si(s)": [2.08, 2.09], "B2–Ti(s)": [2.24, 2.27], "B3–Si(s)": [2.0, 2.15, 2.16], "B3–Ti(s)": [2.34, 2.34]}, "own_bonds_Å": {"B2–B3": 1.64}, "bader_charge_e": -4.0, "bader_charges_e": {"B1": -1.68, "B2": -1.0, "B3": -1.31}, "work_function_eV": {"clean": 4.68, "with_it": 4.84}, "d_band_centre_of_the_bonded_atoms_when_clean_eV": 1.08, "largest_move_of_a_slab_atom_Å": 1.35, "wavenumbers_cm-1": "166 310 376 433 537 540 565 586 965", "structure_Å": "B1 0.00 0.00 -0.49; B2 2.20 -1.03 0.01; B3 1.47 -2.50 0.15; Si(s) 0.30 -0.52 -2.41; Ti(s) -0.74 1.82 -1.74; Ti(s) -0.59 -2.57 -0.95; Ti(s) 2.11 1.02 -0.94; Si(s) -1.94 -0.35 -0.56; Si(s) 0.58 -0.90 1.31; Ti(s) 2.38 -2.07 -1.96; Si(s) 4.09 -0.47 -0.66; Si(s) 1.19 -4.32 -0.61; Si(s) 3.29 -3.64 0.26"}}, "notes_on_the_results": {"doubts": ["BBB* moves an atom of the slab by 1.23 Å, so it doesn't simply lie on the face as that was cut.", "B* moves an atom of the slab by 1.21 Å, so it doesn't simply lie on the face as that was cut.", "The top moves an atom of the slab by 1.35 Å, so it doesn't simply lie on the face as that was cut."]}, "run_times": ["a search for a fragment's poses with the learned potential PET-MAD (75 atoms): 415 s on 16 vCPUs (AMD EPYC).", "a search for a step's saddles with the learned potential PET-MAD (75 atoms): 705 s on 16 vCPUs (Intel Xeon).", "rev-vdW-DF2 search for a saddle and its ends in our DFT code, with the learned potential PET-MAD choosing the steps (75 atoms): 406 s on 16 vCPUs (AMD EPYC).", "rev-vdW-DF2 relaxation of a slab in our DFT code (72 atoms): 25 s on 16 vCPUs (AMD EPYC).", "rev-vdW-DF2 single point on a slab in our DFT code, with a search for lower electronic states, 3 runs (72 to 75 atoms): 15 to 400 s each on 16 vCPUs (AMD EPYC, Intel Xeon).", "r²SCAN+rVV10 single point on a slab in our DFT code, with a search for lower electronic states, 2 runs (72 to 75 atoms): 68 to 156 s each on 16 vCPUs (AMD EPYC).", "optB88-vdW single point on a slab in our DFT code, with a search for lower electronic states, 2 runs (72 to 75 atoms): 23 to 40 s each on 16 vCPUs (AMD EPYC).", "RPBE single point on a slab in our DFT code, with a search for lower electronic states, 2 runs (72 to 75 atoms): 31 to 46 s each on 16 vCPUs (AMD EPYC, Intel Xeon).", "searches for saddles and their ends with a learned potential, and not DFT (75 atoms): 25 s on one shared H100.", "rev-vdW-DF2 force constants of an adsorbate by finite differences in our DFT code (75 atoms): 408 s on 16 vCPUs (AMD EPYC)."]}